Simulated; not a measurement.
{"formula": "InBi", "space_group": "P4/nmm", "property": "surface energy and work function", "of": {"face": "(1 0 0)", "termination": "InBi, with InBi at 2.43 Å beneath it as cut"}, "method": {"name": "r²SCAN+rVV10 on a slab", "program": "dft", "known_error": "In our r²SCAN tests, work functions were 0.2 eV too low on average and up to 0.7 (37 faces of 16 crystals), and five elements' mean surface energies within 21% of measurement; compounds' are untested."}, "notes": ["The surface stress is rough: in our test on one face of a metal, it went from 0.8 to 1.9 N/m with the mesh and the thickness.", "Layers, chains or molecules can stay where the learned potential left them, with forces under the limit, so the outer atoms' moves are unsure.", "The cut breaks 8.0 In–Bi (3.08 Å) and 8.0 In–In (3.44 Å) bonds per nm², for the two new faces together.", "The slab is bare and stoichiometric. A learned potential (PET-OMat) chose its cut and starting positions, from which r²SCAN+rVV10 relaxed it. A reconstruction may have been missed, and no other thickness was tried.", "The values leave out spin–orbit coupling.", "The remaining notes are on the crystal's structure and ground state.", "A real form can lie above another if it is made at high pressure or temperature. DFT can also misrank two forms, as r²SCAN puts rutile above anatase, and hcp Co above bcc."], "caution": "The crystal's structure or ground state is in some doubt; see the notes after the results.", "structure": {"origin_choice": 2, "cell": {"a": 4.863, "c": 5.157}, "sites": [["In", "2a", 0.75, 0.25, 0], ["Bi", "2c", 0.25, 0.25, 0.3667]], "relaxed_in": "r²SCAN+rVV10", "starting_structure": "a measured one from the Crystallography Open Database", "slab": {"atoms": 12, "thickness_A": 14.6, "surface_cell": {"a": 4.86, "b": 5.16, "gamma": 90.0}}}, "values": {"surface_energy_J_per_m2": 0.62, "work_function_eV": 4.26, "tensile_surface_stress_averaged_over_directions_N_per_m": 0.2, "outer_atoms_move_out_from_slab_middle_A": {"In": -0.12, "Bi": 0.0}}, "ground_state": {"method": "r²SCAN+rVV10", "program": "dft", "energy_above_hull_meV_per_atom": 12, "magnetic_order": "none"}, "notes_on_the_results": {"notes": ["Another cut of this face gives 0.62 J/m².", "The remaining notes are on the crystal's structure and ground state.", "Its cell's c ends 8% longer than in the measured structure from which it began, which is beyond the usual error.", "The crystal lies 12 meV per atom above another structure of this formula, one from the Materials Project in space group F-43m.", "Spin–orbit coupling takes the ground state's density of states at the Fermi level from 0.23 to 0.16 per eV per atom."]}, "run_times": {"this_property": ["The learned potential PET-OMat, first guess at the structure, which DFT may not use (4 atoms): 13 s on 4 vCPUs (AMD EPYC).", "The learned potential PET-OMat, screening and relaxations of candidate slabs, 3 runs (at most 112 atoms): from 19 s (1 face) to 1.9 min (12 faces) on 16 vCPUs (Intel Xeon), summing to 2.6 min.", "r²SCAN+rVV10 relaxation in a fixed cell, 4 runs (cell with vacuum): from 31 s (12 atoms, 64 k-points, 5 steps) to 9.6 min (24 atoms, 32 k-points, 8 steps) on 16 vCPUs, summing to 19 min.", "r²SCAN+rVV10 single point, 5 runs: from 13 s (8 atoms, 1,008 k-points) to 3.1 min (24 atoms, 72 k-points, cell with vacuum) on 16 vCPUs, summing to 4.9 min.", "r²SCAN+rVV10 single point, 3 runs (4 atoms): from 25 s (1,872 k-points) to 56 s (1,824 k-points) on 4 vCPUs (Intel Xeon), summing to 2.1 min.", "Together these used 7.3 vCPU-hours.", "These runs were for 4 cuts of its faces together."]}}